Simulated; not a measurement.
{"formula": "K2Zn(H2P2O7)2·2H2O", "space_group": "P-1", "property": "point defect", "of": {"defect": "N on O's site", "site": ["O", "2i", 0.2417, 0.488, 0.8317]}, "method": {"name": "r²SCAN supercell at one k-point, searched from several starting structures in PBEsol, corrected for its size, and set against HSE06's band edges", "program": "VASP 6.6.1, with our DFT code for the band edges and the permittivity, and pydefect 0.10.1 for the correction", "known_error": "Twenty-four acceptors' levels were 0.26 eV from measured ones on average, and mostly too deep; formation energies were 0.5 eV off for Schottky and Frenkel pairs, nearly all in halides, and a like calculation of neutral oxygen vacancies was 0.8 eV off."}, "notes": ["The remaining notes are on the crystal's structure and ground state.", "The gap in r²SCAN is typically 20 to 30% too narrow, by our tests."], "caution": "Some of these results are doubtful; see the notes after them.", "structure": {"cell": {"a": 6.835, "b": 7.364, "c": 7.549, "alpha": 80.39, "beta": 72.46, "gamma": 82.96}, "sites": [["K", "2i", 0.3898, 0.7611, 0.2008], ["Zn", "1a", 0, 0, 0], ["H", "2i", 0.113, 0.3133, 0.7837], ["H", "2i", 0.1278, 0.1747, 0.642], ["H", "2i", 0.2508, 0.4529, 0.0315], ["H", "2i", 0.4477, 0.2259, 0.4266], ["P", "2i", 0.179, 0.2232, 0.2539], ["P", "2i", 0.2502, 0.6873, 0.7409], ["O", "2i", 0.0487, 0.2084, 0.7657], ["O", "2i", 0.0626, 0.7345, 0.6484], ["O", "2i", 0.2079, 0.1046, 0.1027], ["O", "2i", 0.2432, 0.8242, 0.8697], ["O", "2i", 0.2417, 0.488, 0.8317], ["O", "2i", 0.2661, 0.1433, 0.413], ["O", "2i", 0.2671, 0.4153, 0.1639], ["O", "2i", 0.4343, 0.7099, 0.5591]], "relaxed_in": "r²SCAN", "starting_structure": "a measured one from the Crystallography Open Database"}, "values": {"host_band_gap_eV": 7.13, "stable_charges": null, "transition_levels": [{"charges": "+2/+1", "above_valence_band_eV": null, "below_conduction_band_eV": null}, {"charges": "+1/0", "above_valence_band_eV": null, "below_conduction_band_eV": null}, {"charges": "0/-1", "above_valence_band_eV": 2.61, "below_conduction_band_eV": 4.53}], "formation_energy_with_fermi_level_at_valence_band_top_eV": {"+2": 2.35, "+1": null, "0": 3.98, "-1": 6.58}, "formation_energy_with_fermi_level_in_mid_gap_eV": 3.02, "growth_for_these_energies": {"favours_the_defect": "most", "chemical_potentials_from_elements_at_0_K_eV": {"N": -1.03, "O": -1.86}, "in_equilibrium_with": ["H₂ gas at 1000 K and 1 bar", "N₂ gas at 1000 K and 1 bar", "solid K(H₃PO₄)(H₂PO₄) from the Materials Project", "solid KZn₂(HPO₄)(PO₄) from the Materials Project", "solid Zn₂P₂O₇ from the Materials Project", "solid KH₂PO₄ from the Materials Project"]}, "unpaired_electrons": {"+2": 1, "+1": 0, "0": 1, "-1": 0}, "capture_of_a_carrier": {"charge_before": 0, "captures": "electron", "zero_phonon_line_eV": 4.53, "relaxation_energy_eV": 1.74, "mean_phonon_energy_meV": 150, "huang_rhys_factor": null, "classical_barrier_to_nonradiative_capture_eV": 1.12, "emission_peak_if_radiative_eV": 2.79, "emission_width_at_300_K_eV": 1.21}}, "ground_state": {"method": "r²SCAN", "program": "our DFT code", "energy_above_hull_meV_per_atom": 0, "magnetic_order": "none"}, "notes_on_the_results": {"notes": ["Charges from +3 to −1 were calculated, in a supercell of 93 atoms whose images lie 9.6 Å apart. There, at one mean-value k-point, away from Γ, VASP relaxed 15 defect structures with PBEsol, and then, with r²SCAN, the best at each charge that the defect held. A relaxation stops, often at its first step in the second functional, once it is predicted to gain under 4 meV more in the first or 8 meV in the second, and that gain is counted. One that runs out of steps may have up to 50 meV left. The size correction (after Kumagai and Oba) uses a static permittivity of 5.1 to 6.6 by axis. Of three sites it is on the one that is lowest at a charge of −1, by 0.46 and 0.81 eV in PBEsol. Its other charges were started only there, and on another site its levels may differ. Of the eight sites that O has, only three were calculated.", "Aligned by the mean electrostatic potential, HSE06's valence-band top lies 0.93 eV below r²SCAN's, and its conduction-band bottom 0.36 eV above r²SCAN's, whose gap is 5.84 eV with the supercell's settings. Unless it is said below, a deep level stays put while those edges move, so its depth changes by that edge's shift.", "At a charge of −1, it has 2 H at 1.02 to 1.46 Å and 1 P at 1.56 Å, where O had 2 H at 1.51 to 1.78 Å and 1 P at 1.51 Å. At a charge of 0, with one unpaired electron and 78% of the atoms' spin on one N, it has 2 H at 1.08 to 1.79 Å and 1 P at 1.65 Å, where O had 2 H at 1.51 to 1.78 Å and 1 P at 1.51 Å. At a charge of +2, with one unpaired electron and 69% of the atoms' spin on one N, it has 1 O at 1.49 Å, 1 P at 1.66 Å and 1 H at 1.75 Å, where O had 2 H at 1.51 to 1.78 Å and 1 P at 1.51 Å (of which 1 H is now 3.20 Å away), and lies 1.0 Å off the site, and one H atom has moved 1.0 Å away from the defect's site.", "At a charge of +1 it or the atoms near it can rearrange, but the best such structure that was found misses being stable by 0.25 eV where it comes nearest: it has 1 P at 1.59 Å, 1 H at 1.60 Å and 1 O at 1.82 Å, where O had 2 H at 1.51 to 1.78 Å and 1 P at 1.51 Å (of which 1 H is now 2.03 Å away), and lies 0.3 Å off the site.", "At a charge of 0 the defect can capture an electron from the conduction-band bottom, which frees 4.53 eV. The atoms then move, by 2.9 amu^½ Å in mass-weighted distance, and give 1.74 eV to phonons, so the emission peaks at 2.79 eV. Of that relaxation, 0.53 eV is the correction for the cell's size, mostly for the ions' polarisation beyond it. The motion and its forces are only those within the cell. By the forces that set off that motion, the phonons' mean energy is 150 meV, and so the Huang–Rhys factor is 12. That makes the band 1.20 eV wide at half its height in the cold, and 1.21 eV at 300 K. The two states' parabolas cross 1.1 eV up, which is the classical barrier to capture without light. Any error in HSE06's gap passes into these energies. Stiff modes rule the phonons' mean energy, and far softer ones the atoms' motion, so that Huang–Rhys factor can't be trusted. The electron is taken from its band's edge, though by this method it first traps itself in this crystal, by 0.42 eV, which would lower the zero-phonon line by as much. In our tests in GaN, this method's emission peaks were 0.15 to 0.9 eV too low.", "The closed shell at a charge of +1 came out unstable beside a stable open one, from whose structure it wasn't started. So a lower form or spin of it may have been missed, and its energy and levels aren't settled.", "These numbers aren't settled, and are only for information. The charges that came out stable are +2, 0 and −1. With the Fermi level at the valence-band top, the formation energy came out at 3.42 eV at a charge of +1. Counted from the valence-band top, the runs put the level (+2/0) at 0.81 eV.", "With the Fermi level at the valence-band top, the formation energy is 5.09 eV at a charge of +3. By these runs that charge is never stable, and in a larger cell the defect may not keep it.", "H₂, N₂ and O₂ are taken as no richer than at 1000 K and 1 bar, and all else is at 0 K. With the Fermi level less than 0.55 eV below the conduction-band bottom its energy is below zero, so it would form until it had pushed the Fermi level back.", "Only the nearest neighbours are listed, so longer bonds may be left out. HSE06 often makes so wide a gap too narrow, by a few tenths of an eV or, in the widest, by over 2 eV, so levels may lie further from one edge or both than is given, and one just inside the true gap may be missed. The edges' error also passes into the formation energies of charged states, and of those with a shallow or localised carrier."]}, "run_times": {"this_property": ["Our DFT code, r²SCAN single point (31 atoms, 36 k-points): 9 s on 16 vCPUs (AMD EPYC).", "Our DFT code, HSE06 single point with band energies (31 atoms, 3×3×3 k-mesh, bands at 1 k-point): 2.9 min on 16 vCPUs (AMD EPYC).", "Our DFT code, r²SCAN single point with band energies (31 atoms, 60 k-points, bands at 4 k-points): 11 s on 16 vCPUs (AMD EPYC).", "Our DFT code, r²SCAN DFPT Γ-point phonons, permittivity and Born charges with their ground state (31 atoms, 36 k-points, further k-points of its own for the field's response): 97 s on 16 vCPUs (AMD EPYC).", "pydefect, finite-size charge corrections, 18 runs: 2 to 4 s each on 4 vCPUs (AMD EPYC), summing to 55 s.", "Its runs, timed or not, include those on the perfect crystal, and any on an element, but not those behind its hull of competing phases."]}}